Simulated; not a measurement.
{"material": "amorphous SiO₂/largely crystalline HfO₂ with an oxide layer of 50% Be and 50% La, at 3.6×10¹⁴ cations/cm²", "family": "thinner and thicker dipole layers between amorphous silica and largely crystalline hafnia", "design": {"dopant": "La", "codopant": "Be", "share": 50, "cations": 4}, "added_cations_1e14_per_cm2": {"Be": 1.81, "La": 1.81}, "method": "Learned potentials made this structure. NEP89 quenched the two films, and PET-MAD relaxed them, and then, with every mass set to 25 u, melted the middle of the stack at 5000 K, held it at 3200 K for 4.5 ps, cooled it to 1400 K in 9 ps and then to 100 K, and relaxed it. r²SCAN at 500 eV (PAW, Γ point, dipole correction) then relaxed it for up to 12 steps, towards 0.12 eV/Å. Atoms tagged 0 stayed where the potentials put them, and those tagged 2 moved as one body. The undoped stacks' and crystalline oxides' values were calculated beforehand in the DFT code, with the same PAW files. A threshold shift is the vacuum step of a blank, which is the same stack with a layer of HfO₂, less this stack's. The blank's layer has as many cations as this one. What HSE06 adds to the blank is taken from a blank with eight. No cell was tested for whether bonds still join the silica to the hafnia.", "check_against_measurements": "At this dose the method failed its check. With La, Al and Y, mean shifts from the blank were 0.165 V off, where predicting no shift gives 0.166, though the three came out in the measured order. From the stack with no layer, which wasn't the check's zero, they were 0.05 V off. The measured values were interpolated or scaled from other doses, and the other elements and quantities are unchecked at this one. No measured shift was compared for Be. Measured with La alone, in other stacks: −55 mV for each 10¹⁴/cm² (Suarez-Segovia et al., IEEE Electron Device Letters), and −0.35 V from a cap of unknown dose (Sato et al., VLSI Symposium 2008).", "limits": "There is no silicon channel, gate metal or fixed charge, and the layer was put at the interface by hand. The potentials have no explicit long-range electrostatics. PET-MAD's energies favour large dipoles more than r²SCAN's do, so it probably exaggerates differences between layers. The slab's free faces can set its gap. The melt's height is fixed by an assumed volume for each oxide, which the added thickness mostly repeats.", "note": "This is one small glass. Its step scatters from glass to glass by 0.6 to 1.2 V, depending on the layer, so only the mean of many is a prediction. A state's shares are as the DFT code divides it among the atoms, and another division would give other shares.", "zero_of_the_shifts": "The blank only adds HfO₂ to HfO₂, which should shift nothing, yet its vacuum step lies 0.21 ± 0.05 V from that of the stack with no layer, for an unknown cause. So the zero of these shifts is unsure by about that much, and those from the blank were mostly more negative than the measured ones.", "threshold_shift_of_all_cells_V": {"mean": -0.301, "standard_error": 0.077, "cells": 127, "mean_from_the_stack_with_no_layer": -0.089}, "r2SCAN": {"vacuum_step_hafnia_less_silica_eV": 1.111, "slab_gap_eV": 3.464, "highest_filled_state_shares": {"Si": 0.0, "O": 0.94, "Hf": 0.04, "La": 0.0, "Be": 0.01}, "lowest_empty_state_shares": {"Si": 0.01, "O": 0.12, "Hf": 0.06, "La": 0.81, "Be": 0.0}, "threshold_shift_V": -1.61, "largest_force_left_eV_per_angstrom": 0.352, "dopants": {"Be": {"effective_coordination_number": 3.95, "oxygen_bond_angstrom": 1.647, "share_of_its_oxygens_on_Si": 0.38, "share_of_its_oxygens_on_Hf": 1.0}, "La": {"effective_coordination_number": 4.6, "oxygen_bond_angstrom": 2.393, "share_of_its_oxygens_on_Si": 0.6, "share_of_its_oxygens_on_Hf": 0.9}}, "Si_O_Si_bridges": 41, "oxygens_on_one_Si": 14, "O_O_bonds": 0}, "structure_from_the_learned_potentials": {"cell_angstrom": [10.5, 10.5, 29.0], "elements": "Si O O Si Si Si Si O O Si Si O Si O O O O O O Si O O Si O O O O Si O Si O Si O O O O O O Si O O O Si O Si O Si Si O Si O Si Si O O Si O O O O O O O Si O Si O O O O O O O O O O Hf O O O O O O Hf Hf O Hf Hf Hf Hf O Hf O O Hf Hf Hf O O O O O O Hf Hf O O O O O O O Hf O O Hf O O O O O Hf O Hf O O O O O O O Hf O Hf O Hf Hf O O O Hf O Hf Hf O La O O O La Be Be O", "tags": "111001111100101010001101100110101000101010111000011100101001101101110101111211211211111112111211211121221121112122111221211122121221121121112211111111111", "positions_angstrom": [[1.519, 1.077, 17.481], [3.983, 4.005, 11.109], [3.895, 10.191, 12.33], [3.596, 3.694, 6.854], [5.059, 10.08, 8.674], [7.004, 4.289, 12.379], [0.452, 8.082, 16.018], [9.59, 9.874, 12.569], [0.518, 8.95, 14.65], [2.046, 7.21, 11.989], [6.963, 6.134, 8.442], [6.933, 4.547, 8.732], [0.27, 9.892, 11.466], [4.485, 0.013, 5.464], [8.093, 1.262, 14.591], [4.47, 0.942, 7.978], [1.486, 0.438, 11.875], [0.477, 1.61, 8.121], [4.698, 9.013, 7.526], [1.615, 8.083, 7.313], [1.979, 7.556, 16.29], [10.226, 5.803, 9.58], [4.222, 6.594, 6.807], [10.4, 4.033, 11.594], [7.63, 3.547, 11.064], [10.227, 4.294, 7.463], [6.672, 10.283, 8.841], [4.4, 8.914, 11.387], [5.751, 3.415, 12.955], [5.058, 1.201, 6.461], [10.267, 6.04, 13.271], [3.952, 9.093, 6.062], [10.176, 10.376, 10.016], [4.401, 7.62, 5.526], [2.312, 8.982, 6.104], [0.42, 6.954, 7.241], [3.415, 7.696, 11.244], [8.428, 6.353, 7.739], [4.156, 3.0, 9.837], [5.656, 6.439, 7.549], [0.875, 8.352, 11.64], [4.059, 3.789, 8.402], [2.983, 1.037, 11.766], [3.261, 1.676, 10.301], [7.088, 3.198, 9.587], [4.502, 2.638, 6.01], [7.608, 0.792, 7.942], [0.862, 3.185, 7.938], [8.03, 2.126, 8.813], [6.933, 7.174, 11.389], [10.198, 8.804, 17.256], [0.712, 4.845, 10.453], [9.959, 5.845, 7.98], [2.048, 3.235, 6.838], [8.343, 7.629, 11.931], [10.395, 0.1, 8.375], [6.842, 7.036, 9.782], [1.39, 3.783, 9.365], [3.802, 5.15, 6.206], [4.359, 9.684, 10.003], [3.391, 2.147, 12.874], [8.996, 0.065, 7.513], [1.745, 5.825, 11.214], [4.121, 3.635, 12.714], [0.916, 9.347, 8.114], [9.914, 4.476, 13.104], [5.684, 2.444, 9.863], [5.889, 8.435, 11.812], [6.688, 1.162, 6.626], [2.417, 7.286, 13.552], [2.917, 7.122, 7.722], [6.43, 5.776, 12.046], [4.089, 0.096, 19.726], [1.329, 3.846, 19.024], [9.244, 7.723, 19.739], [6.814, 0.349, 23.536], [9.5, 7.865, 13.607], [9.055, 10.196, 19.002], [8.744, 6.125, 21.896], [2.333, 5.011, 16.747], [3.464, 4.715, 13.669], [10.008, 4.085, 21.155], [7.771, 8.516, 14.441], [9.581, 2.416, 15.597], [9.068, 6.984, 17.778], [4.238, 7.503, 17.599], [2.344, 6.624, 18.351], [5.633, 6.415, 18.768], [0.194, 2.491, 20.13], [5.342, 5.925, 22.406], [7.067, 7.163, 17.197], [5.598, 2.336, 20.475], [1.351, 0.929, 19.114], [3.655, 9.517, 22.364], [7.051, 10.236, 18.832], [10.359, 6.002, 20.531], [7.681, 7.703, 21.19], [4.058, 2.747, 19.231], [6.572, 1.736, 18.454], [7.718, 2.928, 16.286], [6.726, 4.927, 23.38], [9.077, 2.403, 19.092], [0.446, 7.626, 21.66], [5.574, 9.968, 22.346], [3.602, 9.26, 18.442], [6.603, 8.373, 19.528], [7.488, 2.792, 21.446], [6.31, 6.14, 20.652], [10.041, 3.788, 16.954], [3.809, 5.298, 18.866], [2.066, 2.588, 21.281], [5.477, 9.872, 17.354], [2.818, 0.66, 21.108], [6.14, 7.996, 22.516], [7.864, 10.19, 16.853], [6.472, 1.252, 16.198], [6.07, 4.412, 18.344], [6.46, 0.381, 20.729], [4.7, 4.212, 21.383], [10.492, 0.892, 16.764], [3.588, 6.657, 22.908], [2.953, 4.105, 20.395], [5.754, 10.338, 14.785], [4.105, 3.72, 17.302], [8.623, 9.383, 21.807], [9.967, 0.917, 21.251], [10.494, 3.371, 14.125], [8.979, 2.512, 23.485], [2.543, 10.39, 16.949], [1.915, 5.751, 20.874], [4.535, 1.403, 21.932], [6.292, 8.567, 15.9], [4.624, 7.817, 15.002], [8.256, 1.041, 22.367], [3.812, 7.617, 20.065], [10.256, 9.439, 20.555], [8.38, 4.168, 22.581], [0.391, 6.271, 18.47], [8.527, 5.42, 18.881], [2.044, 2.524, 16.972], [2.538, 7.784, 21.664], [1.533, 9.715, 21.412], [7.99, 3.642, 18.131], [3.362, 6.045, 15.188], [9.795, 6.947, 15.74], [3.094, 9.496, 14.766], [4.821, 5.154, 16.075], [4.819, 2.264, 16.184], [1.805, 8.517, 18.934], [7.329, 10.48, 13.053], [9.432, 10.197, 17.433], [1.125, 3.874, 17.405], [8.278, 4.364, 13.349]]}, "structure_after_r2SCAN": {"cell_angstrom": [10.5, 10.5, 29.0], "elements": "Si O O Si Si Si Si O O Si Si O Si O O O O O O Si O O Si O O O O Si O Si O Si O O O O O O Si O O O Si O Si O Si Si O Si O Si Si O O Si O O O O O O O Si O Si O O O O O O O O O O Hf O O O O O O Hf Hf O Hf Hf Hf Hf O Hf O O Hf Hf Hf O O O O O O Hf Hf O O O O O O O Hf O O Hf O O O O O Hf O Hf O O O O O O O Hf O Hf O Hf Hf O O O Hf O Hf Hf O La O O O La Be Be O", "tags": "111001111100101010001101100110101000101010111000011100101001101101110101111211211211111112111211211121221121112122111221211122121221121121112211111111111", "positions_angstrom": [[2.182, 1.53, 17.492], [3.986, 4.015, 11.081], [3.897, 10.227, 12.297], [3.596, 3.694, 6.854], [5.059, 10.08, 8.674], [6.994, 4.331, 12.365], [0.622, 8.441, 15.918], [9.601, 9.808, 12.483], [0.615, 9.199, 14.497], [2.075, 7.257, 11.878], [6.963, 6.134, 8.442], [6.933, 4.547, 8.732], [0.296, 9.894, 11.411], [4.485, 0.013, 5.464], [8.126, 1.56, 14.405], [4.47, 0.942, 7.978], [1.473, 0.473, 11.854], [0.477, 1.61, 8.121], [4.698, 9.013, 7.526], [1.615, 8.083, 7.313], [2.185, 7.982, 16.165], [10.227, 5.818, 9.568], [4.222, 6.594, 6.807], [10.38, 4.114, 11.594], [7.623, 3.556, 11.061], [10.227, 4.294, 7.463], [6.672, 10.283, 8.841], [4.432, 8.932, 11.394], [5.752, 3.427, 12.927], [5.058, 1.201, 6.461], [10.27, 6.104, 13.342], [3.952, 9.093, 6.062], [10.167, 10.416, 9.993], [4.401, 7.62, 5.526], [2.312, 8.982, 6.104], [0.42, 6.954, 7.241], [3.51, 7.669, 11.211], [8.428, 6.353, 7.739], [4.16, 3.002, 9.831], [5.656, 6.439, 7.549], [0.977, 8.403, 11.396], [4.059, 3.789, 8.402], [2.968, 1.062, 11.74], [3.258, 1.684, 10.273], [7.089, 3.203, 9.591], [4.502, 2.638, 6.01], [7.608, 0.792, 7.942], [0.862, 3.185, 7.938], [8.03, 2.126, 8.813], [6.935, 7.182, 11.392], [10.502, 9.268, 17.153], [0.713, 4.864, 10.445], [9.959, 5.845, 7.98], [2.048, 3.235, 6.838], [8.339, 7.545, 12.009], [10.395, 0.1, 8.375], [6.881, 7.057, 9.77], [1.39, 3.783, 9.365], [3.802, 5.15, 6.206], [4.364, 9.699, 10.003], [3.38, 2.169, 12.856], [8.996, 0.065, 7.513], [1.774, 5.852, 11.145], [4.133, 3.658, 12.685], [0.916, 9.347, 8.114], [9.903, 4.546, 13.12], [5.686, 2.436, 9.844], [5.938, 8.489, 11.783], [6.688, 1.162, 6.626], [2.355, 7.35, 13.443], [2.917, 7.122, 7.722], [6.348, 5.782, 11.98], [4.606, 0.741, 19.657], [1.826, 4.408, 18.948], [9.795, 8.251, 19.77], [7.34, 0.932, 23.508], [9.496, 7.94, 13.663], [9.681, 10.716, 18.991], [9.269, 6.708, 21.867], [2.607, 5.45, 16.598], [3.495, 4.764, 13.61], [10.534, 4.668, 21.126], [7.803, 8.683, 14.478], [9.822, 2.551, 15.737], [9.29, 7.559, 17.873], [4.828, 8.123, 17.404], [2.593, 7.054, 18.07], [6.076, 6.934, 18.751], [0.688, 3.067, 20.077], [5.867, 6.508, 22.377], [7.377, 7.579, 17.107], [6.098, 2.937, 20.476], [1.912, 1.475, 19.116], [4.18, 10.1, 22.335], [7.701, 10.946, 18.805], [10.901, 6.577, 20.539], [8.206, 8.286, 21.161], [4.563, 3.38, 19.202], [7.047, 2.418, 18.606], [8.044, 3.381, 16.194], [7.252, 5.51, 23.351], [9.563, 2.979, 19.057], [0.972, 8.209, 21.631], [6.1, 10.551, 22.317], [4.228, 9.69, 18.57], [7.346, 8.97, 19.364], [8.013, 3.375, 21.418], [6.824, 6.738, 20.598], [10.531, 4.001, 16.848], [4.187, 5.959, 18.733], [2.591, 3.172, 21.252], [6.266, 10.395, 17.318], [3.344, 1.243, 21.08], [6.665, 8.579, 22.487], [8.694, 11.423, 16.881], [6.815, 1.584, 16.033], [6.43, 5.004, 18.152], [6.985, 0.964, 20.7], [5.225, 4.795, 21.354], [11.227, 1.24, 16.728], [4.113, 7.24, 22.879], [3.459, 4.686, 20.341], [5.848, 10.576, 14.8], [4.58, 4.232, 17.222], [9.148, 9.966, 21.778], [10.492, 1.5, 21.222], [10.503, 3.41, 14.079], [9.504, 3.096, 23.457], [3.203, 10.826, 16.99], [2.44, 6.334, 20.845], [5.06, 1.986, 21.904], [6.239, 8.744, 15.865], [4.61, 8.143, 14.751], [8.782, 1.624, 22.338], [4.559, 8.338, 20.12], [10.78, 10.003, 20.59], [8.906, 4.751, 22.552], [0.717, 6.755, 18.425], [8.824, 5.913, 18.774], [2.67, 2.99, 16.997], [3.063, 8.367, 21.635], [2.058, 10.298, 21.383], [8.34, 4.085, 18.032], [3.485, 6.282, 14.94], [9.971, 7.289, 15.792], [3.145, 9.852, 14.76], [5.073, 5.621, 15.815], [5.306, 2.765, 16.164], [2.401, 8.904, 18.862], [7.383, 10.633, 13.02], [10.086, 10.788, 17.453], [1.576, 4.241, 17.312], [8.263, 4.489, 13.306]]}, "run_times": ["melt and quench of 2 cells with the learned potential PET-MAD, 64 runs (153 atoms): 1,815 to 4,744 s each on 4 vCPUs (AMD EPYC, Intel Xeon).", "r²SCAN relaxation, 127 runs (153 atoms): 96 to 649 s each on 16 vCPUs (AMD EPYC, Intel Xeon).", "HSE06 single point, 4 runs (153 atoms): 370 to 755 s each on 16 vCPUs (AMD EPYC, Intel Xeon)."]}